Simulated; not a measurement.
{"formula": "RbBiF6", "space_group": "R-3", "property": "lattice thermal conductivity", "of": {"temperature_K": 300}, "method": {"name": "the phonons' Boltzmann equation with three-phonon, four-phonon and isotope scattering, and wave-like tunnelling between branches, on forces from r²SCAN", "program": "The DFT code, phono3py 4.13 and FourPhonon 1.3, with our own scripts for the force constants", "known_error": "In our tests near 300 K, some in PBEsol, crystals that were too anharmonic for this method or had imaginary modes came out at 0.3 to 4 times the measured value."}, "notes": ["The crystal is taken as perfectly ordered, and any mixing of its elements on one kind of site, as in a solid solution, would usually lower the conductivity, and greatly if their masses differ widely.", "Wavevectors q are in the reciprocal axes of the conventional cell.", "The vibrations are calculated without spin–orbit coupling, which can shift them with such heavy atoms.", "The remaining notes are on the crystal's structure and ground state.", "The gap of a halide in r²SCAN is typically 25 to 35% too narrow, by our tests."], "caution": "Some of these results are doubtful; see the notes after them.", "structure": {"cell": {"a": 7.713, "c": 7.796}, "sites": [["Rb", "3a", 0, 0, 0], ["Bi", "3b", 0, 0, 0.5], ["F", "18f", 0.0551, 0.2301, 0.6543]], "relaxed_in": "r²SCAN", "starting_structure": "a calculated one from the Materials Project"}, "values": {"conductivity_W_per_m_K": null}, "ground_state": {"method": "r²SCAN", "program": "dft", "energy_above_hull_meV_per_atom": 0, "magnetic_order": "none"}, "notes_on_the_results": {"notes": ["The conductivity isn't settled, since at 300 K the calculated widths of its phonons are on average 11.8% of their frequencies, and we trust this perturbation theory only up to 8%. Without four-phonon scattering, whose calculated rates are unsure once they are so high, the mean width would be 5.1%. The fitted force constants give no imaginary phonon.", "The solution itself came to 0.55 W/(m K), as a mean over directions. That and the figures below may be far off, and count as no values. In our tests, crystals that were too anharmonic mostly came out at 0.4 to 0.9 times their measured conductivities, but CuI at 4 times. The force constants were fitted to the forces in 170 randomly displaced supercells, with Born charges found by perturbation theory with r²SCAN.", "The conductivity is the same in every direction, to within 0.1%.", "The heat capacity is 2.14 MJ/(m³ K). In displacements as large as classical thermal motion's, the cubic forces are 20% of the harmonic ones. The strongest bonds set that figure, which says little of a loosely held atom. Over all the modes, most of which carry little heat, the phonons' widths are on average 11.8% of their frequencies, and would be 5.1% without four-phonon scattering. Four-phonon collisions make 30% of the scattering of those that carry the heat.", "Half of the heat is carried by phonons below 32 cm⁻¹, and nine tenths below 201, in a spectrum that reaches 582 and whose widest gap runs from 250 to 507. Half is carried by free paths of over 3.2 nm, in modes that hold 2.1% of the heat capacity. Half is carried by phonons that are faster than 1.4 km/s, and half by those that live longer than 2.3 ps. These medians follow whichever modes still carry the heat, so more scattering can raise them.", "By frequency, in steps of 25 cm⁻¹ from zero, the shares of the heat are 32, 47, 5, 2, 0, 0, 0, 2, 4 and 3%, with 3% above 250. By branch, counted from the lowest at each wavevector, the first 6 carry 33, 24, 24, 2, 2 and 1%, and the other 18 together 15%.", "These are the 8 modes with the largest shares of the heat on this mesh of 1,701 wavevectors, each with its number of equivalent wavevectors, its frequency, speed and lifetime, and their joint share: branch 3 at q = (1/9, 0, 0), ×6, 15 cm⁻¹, 2.6 km/s, 8.9 ps, 3.1%; branch 2 at q = (1/9, 0, 0), ×6, 9 cm⁻¹, 1.6 km/s, 17 ps, 2.3%; branch 3 at q = (1/9, 0, 1/7), ×6, 18 cm⁻¹, 2.1 km/s, 7.9 ps, 1.7%; branch 1 at q = (1/9, 0, 0), ×6, 6 cm⁻¹, 0.98 km/s, 35 ps, 1.7%; branch 3 at q = (0, 1/9, 1/7), ×6, 19 cm⁻¹, 2.2 km/s, 6.0 ps, 1.4%; branch 1 at q = (0, 1/9, 1/7), ×6, 11 cm⁻¹, 1.4 km/s, 13 ps, 1.3%; branch 1 at q = (1/9, 0, 1/7), ×6, 11 cm⁻¹, 1.5 km/s, 10 ps, 1.1%; branch 3 at q = (1/9, 1/9, 0), ×6, 25 cm⁻¹, 2.5 km/s, 3.7 ps, 0.9%. The modes nearest Γ also stand for the longer waves that the mesh misses, so their shares, and those of the lowest frequencies, depend on the mesh. The four-phonon rates are sampled at random, so the lifetime and share of a mode that is scattered mostly that way can be far off.", "It would be 44% higher without four-phonon scattering, the same with one isotope of each element, and the same by relaxation times. Tunnelling between modes gives 34% of it, or 0.19 W/(m K), which is left out of the shares of the heat above. Our own correction for the longest sound waves, which phono3py's mesh samples poorly, gives 5% of the conductivity. In grains of 100 nm, whose walls scatter every phonon, it is 0.53 W/(m K), or 96% as much. Of the heat in those grains, tunnelling aside, half is carried below 33 cm⁻¹ and nine tenths below 204, and the lowest three branches carry 79%. Tunnelling isn't calculated again for the mean values without four-phonon scattering, with one isotope of each element and in grains, but is held at 0.19 W/(m K).", "By the fitted force constants, the lowest optical mode at Γ is 74 cm⁻¹, moving the atoms mostly perpendicular to c, with 78% of its kinetic energy on Rb and 13% on Bi; and the lowest mode of the waves that double the cell, at q = (0, 1/2, 1), is 30 cm⁻¹, moving the atoms mostly along c, with 51% of its kinetic energy on Bi, 25% on F and 25% on Rb. Under 40 cm⁻¹ the fit can be off by tens of cm⁻¹, and can hide a weak instability.", "At 300 K its phonons are strongly damped. Heat then also shifts their frequencies, which is left out, and can change the value by a third or more.", "A separate calculation of its harmonic spectrum, by frozen waves, found no imaginary mode at its own wavevectors."]}, "run_times": {"this_property": ["Drawing of randomly displaced supercells: 1 s on 4 vCPUs (AMD EPYC).", "r²SCAN single point, 172 runs: from 8 s (24 atoms, 2×2×2 k-mesh) to 27 s (40 atoms, 9 k-points) on 4 vCPUs (AMD EPYC), summing to 46 min.", "r²SCAN single point, 2 runs (40 atoms, 12 k-points): 11 to 16 s each on 16 vCPUs (AMD EPYC).", "r²SCAN DFPT permittivity and Born charges with their ground state (8 atoms, 81 k-points, further k-points of its own for the field's response): 8 s on 16 vCPUs (AMD EPYC).", "phono3py and FourPhonon, phonon Boltzmann transport with three-phonon scattering and randomly sampled four-phonon processes, after a fit of force constants to given forces (8 atoms, 1,701 three-phonon q-points): 8.4 min on 16 vCPUs (AMD EPYC).", "Together these used 5.5 vCPU-hours."]}}